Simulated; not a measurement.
{"formula": "Ba2NiPd3Sb4", "space_group": "P-4m2", "property": "optical response and colour of a metal", "method": {"name": "r²SCAN", "program": "dft", "known_error": "In our tests on 21 metals, its reflectance near 633 nm missed the measured one by 4 percentage points in the median, but by 19 to 28 in copper, TiN and AuAl₂, and in an earlier test by 38 in VN."}, "notes": ["The spectrum is that of independent particles, without local fields or spin–orbit coupling. The free electrons' damping isn't calculated, but taken as 0.1 eV. The transitions between bands are smeared by 0.1 eV, and their lifetimes, which would smooth peaks and dips, are left out.", "A reflectance is a flat surface's at normal incidence, and the colour is that of its mirror reflection in daylight. They and ε are means over polarisations. The film is free-standing and has that mean ε, and the sunlight is AM1.5G. The sphere is far smaller than the wavelength, and a value for a range is a mean over photon energy.", "The lowest plasmon is taken as the first energy at which ε₁ rises through zero with an ε₂ under 2, or under 5 if that zero is sharp. The strongest peak of energy loss can lie far higher. Over 8 eV ε₁ often grazes zero, so the plasmon can be many eV wide, and another zero could have counted. Its energy hasn't been tested against measurement."], "values": {"unscreened_plasma_energy_of_free_electrons_eV": 3.94, "least_unscreened_plasma_energy_over_polarisations_eV": 1.55, "polarisation_of_plasmon_and_onset": "across c", "lowest_plasmon_eV": 12.14, "interband_onset_eV": null, "reflectance_percent": {"450 nm": 33, "550 nm": 37, "633 nm": 49, "650 nm": 51}, "permittivity_at_633_nm": {"ε1": -3.0, "ε2": 8.1}, "interband_ε2": {"0.5 eV": 54, "0.75 eV": 35, "1 eV": 28, "1.25 eV": 14, "1.5 eV": 9.9, "2 eV": 7.6, "3 eV": 7.6, "5 eV": 8.4}, "plasmonic_quality_−ε1/ε2_at_633_nm": 0.36, "colour_CIELAB": {"L*": 69, "a*": 8, "b*": 7, "C*": 10}, "sunlight_absorbed_by_an_opaque_piece_percent": 45, "daylight_through_a_10_nm_film_percent": 49, "width_of_hyperbolic_range_eV": 0.0, "absorption_of_a_small_sphere_in_water_um2_per_um3": {"400 to 700 nm": 25, "700 to 1350 nm": 8.6}, "mean_interband_ε2_from_800_to_2500_nm": 26}, "structure": {"cell": {"a": 4.725, "c": 10.774}, "sites": [["Ba", "2g", 0, 0.5, 0.2426], ["Ni", "1a", 0, 0, 0], ["Pd", "1b", 0.5, 0.5, 0], ["Pd", "2g", 0, 0.5, 0.6264], ["Sb", "1c", 0.5, 0.5, 0.5], ["Sb", "1d", 0, 0, 0.5], ["Sb", "2g", 0, 0.5, 0.8832]], "relaxed_in": "r²SCAN", "starting_structure": "a calculated one from the Alexandria database"}, "ground_state": {"method": "r²SCAN", "program": "dft", "energy_above_hull_meV_per_atom": 25, "magnetic_order": "none"}, "notes_on_the_results": {"notes": ["The free electrons' plasma energy is 3.94 eV (4.7 across c and 1.5 along c). The plasmon is given for light polarised across c, where the crystal conducts best. That polarisation's ε₁ first rises through zero at 2.30 eV, but with an ε₂ of 7.2 that is too damped to count as a plasmon. The lowest zero that is sharp, or has little loss, is the plasmon at 12.14 eV.", "Up to 8 eV, the mean ε₂ of the transitions between bands has a local peak of 8.6 at 4.7 eV. For light polarised across c, the ε₂ of the transitions between bands is already over 1 at 0.3 eV, the lowest energy that is looked at, so no onset is given. A clear window, in which it stays under 1 just above the plasmon, is looked for only where the plasmon lies under 5 eV.", "At 633 nm, by axis, ε is −4.2 + 7.8i across c and −0.42 + 8.6i along c. Depending on the polarisation, it reflects 53% across c and 41% along c, a contrast of 12 points.", "Between 0.5 and 5 eV, a small sphere of it in water absorbs with its most prominent peak at 2.24 eV, where its cross-section for each volume is 28 μm² per μm³ and ε is −0.80 + 7.1i for the polarisation that absorbs most. By 5 eV that cross-section has risen further, to 52. The sphere's plasmon needs ε₁ near −3.5 and a small ε₂.", "From 2.01 eV to 2.30 eV, ε₁ is negative for one polarisation and positive for another, and that is the widest of several such stretches. But to count as hyperbolic it has to be larger in size than ε₂ in both, and no such range is 0.05 eV wide. Within that stretch it comes nearest at 2.12 eV, where ε is −2.0 + 7.2i across c and 0.75 + 8.0i along c."]}, "run_times": {"this_property": ["r²SCAN single point with independent-particle optics (10 atoms, 256 k-points, 128-point k-mesh for the optics, 176 bands, k·p interpolation between the k-points): 3.7 min on 4 vCPUs (AMD EPYC)."]}}